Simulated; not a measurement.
{"formula": "ZrPdGe", "space_group": "Pnma", "property": "Bader charges", "method": {"name": "r²SCAN, with Bader's analysis of the density", "program": "our DFT code", "known_error": "In our tests on over 100 crystals, our DFT code's and VASP's mean charges of an element differed by 0.01 e in the median, and by about 0.3 e at most, in perchlorates, where our DFT code's match a calculation with all the electrons."}, "notes": ["A Bader charge is not an oxidation state: in a salt it's usually smaller, and in an alloy it also counts how the atoms share the space.", "Our own script averages the atoms' charges, and gives any maximum of the density on a bond between two like atoms of a non-metal or metalloid to those atoms.", "Electrons between the atoms, as in an electride, count as an atom's unless the density has a maximum there."], "values": {"mean_charges_e": {"Zr": 1.6, "Pd": -0.79, "Ge": -0.81}, "mean_basin_volumes_Å3": {"Zr": 14.4, "Pd": 18.6, "Ge": 18.4}}, "structure": {"cell": {"a": 6.707, "b": 3.963, "c": 7.736}, "sites": [["Zr", "4c", 0.0299, 0.25, 0.1849], ["Pd", "4c", 0.1412, 0.25, 0.5614], ["Ge", "4c", 0.2521, 0.25, 0.8773]], "relaxed_in": "r²SCAN", "starting_structure": "a calculated one from the Materials Project"}, "ground_state": {"method": "r²SCAN", "program": "our DFT code", "energy_above_hull_meV_per_atom": 0, "magnetic_order": "none"}, "run_times": {"this_property": ["Our DFT code, r²SCAN single point with Bader charges (12 atoms, 450 k-points): 17 s on 16 vCPUs (AMD EPYC)."]}}